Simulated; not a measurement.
{"formula": "K2HfF6", "space_group": "C2/c", "property": "elastic stiffness", "method": {"name": "r²SCAN, from the stresses under strains of about 1% with the atoms relaxed, at 0 K", "program": "dft", "known_error": "In our tests of r²SCAN on semiconductors and insulators without moments, the bulk modulus was typically 6% from the measured one (167 crystals), and the shear modulus 4%, mostly too high (57)."}, "notes": ["The constants are the independent ones, in Voigt's notation, with x along a and y in the plane of a and b.", "The first three moduli are a polycrystal's, as Hill's means of Reuss's and Voigt's bounds, and they give the sound speeds and the Debye temperature. The hydrostatic bulk modulus is a single crystal's, in the limit of zero pressure. The minimum conductivity is Cahill's estimate of what vibrations alone would carry in the same solid fully disordered, at high temperature, and isn't the crystal's.", "An elastically stable crystal can still have unstable vibrations.", "The values leave out spin–orbit coupling.", "The remaining notes are on the crystal's structure and ground state.", "The gap of a halide in r²SCAN is typically 25 to 35% too narrow, by our tests."], "structure": {"cell": {"a": 6.552, "b": 11.387, "c": 6.87, "beta": 90.95}, "sites": [["K", "8f", 0.021, 0.1561, 0.0024], ["Hf", "4e", 0, 0.4516, 0.25], ["F", "8f", 0.0337, 0.4011, 0.954], ["F", "8f", 0.1899, 0.3062, 0.2766], ["F", "8f", 0.2095, 0.0132, 0.2801]], "relaxed_in": "r²SCAN", "starting_structure": "a calculated one from the Materials Project"}, "values": {"bulk_modulus_GPa": 48.4, "shear_modulus_GPa": 22.8, "young_modulus_GPa": 59.1, "poisson_ratio": 0.3, "elastically_stable": true, "elastic_constants_GPa": {"C11": 97.7, "C12": 27.1, "C13": 31.7, "C22": 70.1, "C23": 33.2, "C33": 94.6, "C44": 19.3, "C55": 23.8, "C66": 20.5, "C15": 0.1, "C25": -8.0, "C35": -6.0, "C46": -6.8}, "density_g_per_cm3": 4.8, "hydrostatic_bulk_modulus_GPa": 47.2, "bulk_modulus_bounds_GPa": [47.2, 49.6], "shear_modulus_bounds_GPa": [21.5, 24.1], "universal_anisotropy_index": 0.65, "bulk_over_shear_modulus": 2.12, "young_moduli_along_x_y_z_GPa": [82.1, 53.8, 74.4], "linear_compressibilities_along_x_y_z_per_TPa": [5.68, 10.0, 5.45], "longitudinal_sound_speed_km_per_s": 4.05, "transverse_sound_speed_km_per_s": 2.18, "mean_sound_speed_km_per_s": 2.43, "debye_temperature_K": 299, "minimum_lattice_thermal_conductivity_W_per_m_K": 0.8}, "measured": ["Measured: density 4.76 g/cm³."], "ground_state": {"method": "r²SCAN", "program": "dft", "energy_above_hull_meV_per_atom": 0, "magnetic_order": "none"}, "run_times": {"this_property": ["r²SCAN relaxation in a fixed cell for the elastic constants, 9 runs (18 atoms, 72 k-points): from 9 s (1 step) to 24 s (5 steps) on 16 vCPUs (AMD EPYC), summing to 2.5 min."]}}